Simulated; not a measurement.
{"title": "On β-ZrF₄(100) with one added ZrF₄ unit, one Zr atom takes 4 H in exchange for the surface's halide", "sort": "ligand exchange", "process": "A model of a step in thermal atomic layer etching. Materials and reagents are varied systematically, so this pair needn't be a known or workable etch.", "surface": "β-ZrF₄(100) with one added ZrF₄ unit. The reacting atom is the added Zr. As prepared it has 6 F as neighbours, of which 2 F are terminal. But the starting surface here is a rebuilt form that a search found, 0.06 eV below the prepared one in r²SCAN+rVV10, in which the Zr atom has 6 F as neighbours.", "notation": "Each energy is that of its equation's right side less the left, so it's negative where energy is released. What isn't in square brackets is a gas.", "series": [{"series": "On fluorides and fluorinated surfaces, a metal atom takes 4 H in exchange for the surface's halide", "what_changes": "the surface", "here": "β-ZrF₄(100) with one added ZrF₄ unit"}, {"series": "On surfaces of ZrF₄, a metal atom takes 4 H in exchange for the surface's halide", "what_changes": "the face or the site", "here": "β-ZrF₄(100) with one added ZrF₄ unit"}, {"series": "On β-ZrF₄(100) with one added ZrF₄ unit, one Zr atom takes 4 of an anionic ligand in exchange for the surface's halide", "what_changes": "the ligand", "here": "H"}, {"series": "On β-ZrF₄(100) with one added ZrF₄ unit, one Zr atom takes one H after another", "what_changes": "their number", "here": 4}, {"series": "On fluorides and fluorinated surfaces, a metal atom takes as many H as its valence", "what_changes": "the surface", "here": "β-ZrF₄(100) with one added ZrF₄ unit"}], "method": {"slab": "The slab was cut from the crystal, at r²SCAN+rVV10's lattice, as a stoichiometric and nonpolar one whose ending the learned potential PET-MAD chose. Both its sides were relaxed in r²SCAN+rVV10 before its lowest atoms were held. One formula unit was then put on top, in the lowest place that the potential found, as a model of a rough surface. A search with that potential then led to a lower form of its top, which DFT confirmed and relaxed. For this record DFT relaxed all but the 54 held atoms of the slab's 165 (Zr₃₃F₁₃₂), in a periodic cell of 12.59 by 12.59 Å at 75° (1.54 nm²) that is 35 Å high.", "dft": "Plane-wave PAW DFT in our DFT code, with a cutoff of 570 eV (around which the plane waves fade out), the Γ point alone, Gaussian smearing of 0.02 eV and a dipole correction. Each gas is one molecule in a box, at the same cutoff. Structures were converged on r²SCAN+rVV10's own forces, to 0.03 eV/Å unless a doubt says otherwise, by our optimiser, in which a learned potential only chooses the next point. Each energy is then a single point with a search for lower electronic states, magnetic ones included. The values in HSE06-D3(BJ), rev-vdW-DF2, RPBE and ωB97M-V are such single points on r²SCAN+rVV10's structures, and not those methods' own minima or saddles. RPBE has no dispersion term, so can put a state that dispersion binds, as it does a large adsorbed molecule, far too high.", "search": "Each changed surface was searched with the potential PET-MAD-S 1.6, learned from r²SCAN without spin, with D3(BJ) added, in 432 to 480 relaxations from random starts, short hot dynamics, ligands placed anew and hops of anions. Only forms in which every ligand is whole and bonded to the reacting atom, and no other metal atom has moved by over 1.6 Å, were counted. Those counts include a deeper search, from new starts and with more moves of anions, for the surface with 3 H on its Zr atom and 3 F fewer, the surface with 4 H on its Zr atom and 4 F fewer and the surface without its Zr atom and 4 F. For the surface with 3 H on its Zr atom and 3 F fewer, DFT also relaxed a form that was found from another start, or on the matching slab of Hf. For the surface with 4 H on its Zr atom and 4 F fewer, DFT also relaxed a form that was found from another start, or on the matching slab of Hf. The vacancy was also searched without the limit on moves, which gained 0.1 eV at most. More starts were then made from these states' forms and their relatives' (with other ligands, or more or fewer, on this slab or a like one), and most were first relaxed and ranked with a second learned potential. Such a start led DFT to the given form of [the starting surface] and [the surface with 3 H on its Zr atom and 3 F fewer]. This record's counts and times leave out that ranking, and the starts that weren't kept. Molecules' shapes and spins were searched with the learned potential OrbMol-v2. DFT relaxed the lowest one or few of each, and its own lowest is given. A lower form may exist.", "crystal": "The bulk crystal is ZrF₄ in the space group C2/c, relaxed in r²SCAN+rVV10, with a 3×3×4 mesh of k-points."}, "known_errors": ["This sort missed our check against the temperatures at which chlorosilanes and TiCl₄ begin to etch fluoride powders, which tests only an order. Over 17 cases, the energy of an atom's whole removal from one flat face in r²SCAN+rVV10 put 28 of 38 like pairs (74%) in the measured order, where the mark was 75% and chance gives 50%. Those cases rest on seven slabs, and no other ligand or sort of surface was tested.", "A search with twice the effort and another seed led DFT to a form of one of the changed surfaces over 0.1 eV lower in 11 of 46 repeated cases (by up to 1.33 eV). Those repeats were made without any deeper search. On halides, slabs with 1.5 to 2.1 times the atoms changed 12 cases' energies by 0.076 eV on average (2.1% of their mean size), and by at most 0.22. VASP, on the same structures and where it found the same total moments, changed 26 cases' energies by 0.035 eV on average (1.3% of their mean size), and by at most 0.18. A finer k-mesh changed 24 cases' energies by 0.007 eV on average (0.2% of their mean size), and by at most 0.08.", "With two or more ligands on the atom, one search alone can miss a far lower form. ", "Molecules and crystals passed our check of the changes between like cases, against measured or tabulated enthalpies, which include the vibrations that these energies lack. r²SCAN+rVV10's mean errors, with their shares of the enthalpies' mean size, were 0.17 eV (5%) for 19 sublimations of halides, 0.10 eV (9%) for 13 gaseous dimers and adducts, 0.31 eV (33%) for 9 gas reactions that each exchange two to four F for Cl (half of it from InF₃ alone) and 0.33 eV (35%) for 4 reactions that form gaseous acetylacetonates. In the first two groups its values mostly lie above the enthalpies. On r²SCAN+rVV10's structures the four shares were 4, 8, 50 and 52% in HSE06-D3(BJ); 11, 10, 39 and 46% in rev-vdW-DF2; 43, 42, 41 and 53% in RPBE; 4, 5, 35 and 24% in ωB97M-V.", "Energies are electronic ones, extrapolated to no smearing, with no zero-point, thermal or entropy terms and no spin–orbit coupling. They hold for this slab and coverage, and the slab's size wasn't varied for this case.", "These are differences between minima. No barrier was calculated, nor any decomposition of the ligands, and each gas is the one written molecule, though some would condense or form larger ones."], "values": [{"quantity": "energy to take up the last ligand from its acid", "definition": "[the surface with 3 H on its Zr atom and 3 F fewer] + H₂ → [the surface with 4 H on its Zr atom and 4 F fewer] + HF", "eV": {"r²SCAN+rVV10": 1.92, "HSE06-D3(BJ)": 1.63, "rev-vdW-DF2": 1.77, "RPBE": 1.49, "ωB97M-V": 1.85}, "agreement": "The 4 methods with dispersion agree on the sign, and span 0.29 eV, or 15% of r²SCAN+rVV10's value. RPBE, without dispersion, has the same sign as r²SCAN+rVV10."}, {"quantity": "energy for the atom to leave with its ligands", "definition": "[the surface with 4 H on its Zr atom and 4 F fewer] → [the surface without its Zr atom and 4 F] + ZrH₄", "eV": {"r²SCAN+rVV10": 3.97, "HSE06-D3(BJ)": 3.95, "rev-vdW-DF2": 3.68, "RPBE": 2.59, "ωB97M-V": 3.72}, "agreement": "The 4 methods with dispersion agree on the sign, and span 0.29 eV, or 7% of r²SCAN+rVV10's value. RPBE, without dispersion, has the same sign as r²SCAN+rVV10."}, {"quantity": "energy for the atom to leave as its plain halide", "definition": "[the starting surface] → [the surface without its Zr atom and 4 F] + ZrF₄", "eV": {"r²SCAN+rVV10": 2.1, "HSE06-D3(BJ)": 1.54, "rev-vdW-DF2": 1.21, "RPBE": -0.87, "ωB97M-V": 2.12}, "agreement": "The 4 methods with dispersion agree on the sign, and span 0.91 eV, or 43% of r²SCAN+rVV10's value. RPBE, without dispersion, has the opposite sign to r²SCAN+rVV10."}, {"quantity": "energy of the whole removal from this site", "definition": "[the starting surface] + 4 H₂ → [the surface without its Zr atom and 4 F] + ZrH₄ + 4 HF", "eV": {"r²SCAN+rVV10": 11.79, "HSE06-D3(BJ)": 10.48, "rev-vdW-DF2": 10.77, "RPBE": 8.25, "ωB97M-V": 11.3}, "agreement": "The 4 methods with dispersion agree on the sign, and span 1.31 eV, or 11% of r²SCAN+rVV10's value. RPBE, without dispersion, has the same sign as r²SCAN+rVV10."}, {"quantity": "energy of the whole removal from the bulk crystal", "definition": "[one Zr atom's share of the bulk crystal] + 4 H₂ → ZrH₄ + 4 HF", "eV": {"r²SCAN+rVV10": 12.28, "HSE06-D3(BJ)": 11.23, "rev-vdW-DF2": 11.45, "RPBE": 9.5, "ωB97M-V": 11.8}, "agreement": "The 4 methods with dispersion agree on the sign, and span 1.05 eV, or 9% of r²SCAN+rVV10's value. RPBE, without dispersion, has the same sign as r²SCAN+rVV10."}, {"quantity": "energy to take up the last ligand from another reagent", "definition": "[the surface with 3 H on its Zr atom and 3 F fewer] + SiH₄ → [the surface with 4 H on its Zr atom and 4 F fewer] + SiH₃F", "eV": {"r²SCAN+rVV10": 0.77, "HSE06-D3(BJ)": 0.63, "rev-vdW-DF2": 0.67, "RPBE": 0.52, "ωB97M-V": 0.74}, "agreement": "The 4 methods with dispersion agree on the sign, and span 0.14 eV, or 18% of r²SCAN+rVV10's value. RPBE, without dispersion, has the same sign as r²SCAN+rVV10."}, {"quantity": "energy of the whole removal from this site by that reagent", "definition": "[the starting surface] + 4 SiH₄ → [the surface without its Zr atom and 4 F] + ZrH₄ + 4 SiH₃F", "eV": {"r²SCAN+rVV10": 7.16, "HSE06-D3(BJ)": 6.48, "rev-vdW-DF2": 6.37, "RPBE": 4.36, "ωB97M-V": 6.88}, "agreement": "The 4 methods with dispersion agree on the sign, and span 0.79 eV, or 11% of r²SCAN+rVV10's value. RPBE, without dispersion, has the same sign as r²SCAN+rVV10."}], "notes": ["HSE06-D3(BJ), rev-vdW-DF2 and above all RPBE put the prepared surface below the rebuilt one, which shifts their values wherever only one side is rebuilt.", "In the search for the surface with 3 H on its Zr atom and 3 F fewer, the learned potential met a form 3.67 eV below the given one, in which a ligand broke up or bonded to another atom than a metal's, and which DFT didn't calculate. That potential is unreliable where electrons pass to such a metal: it put a hydride on ZrF₄ 2.2 eV lower with its H moved to an F, which in r²SCAN+rVV10 is 2.7 eV higher.", "With 3 H, a form with a ligand on a neighbouring atom may lie lower.", "With 3 H, 1 H lies under the surface, and no way there was calculated. So that state's energy isn't that of binding on top.", "With 3 H, the Zr atom has moved 2.8 Å from its place in the rebuilt surface.", "In the search for the surface with 4 H on its Zr atom and 4 F fewer, the learned potential met a form 3.05 eV below the given one, in which a ligand broke up or bonded to another atom than a metal's, and which DFT didn't calculate. That potential is unreliable where electrons pass to such a metal: it put a hydride on ZrF₄ 2.2 eV lower with its H moved to an F, which in r²SCAN+rVV10 is 2.7 eV higher.", "With 4 H, a form with a ligand on a neighbouring atom may lie lower.", "With 4 H, 1 H lies under the surface, and no way there was calculated. So that state's energy isn't that of binding on top.", "With 4 H, the Zr atom has moved 2.8 Å from its place in the rebuilt surface."], "states": {"about": "All of these are r²SCAN+rVV10's, unless a key names another method. An atom's number is its place in the cell, and a bonded neighbour is any atom within about 1.3 times the sum of the covalent radii. A slab's gap and edges are those of the whole thin slab at its k-points, surface states and underside included, so they aren't the material's own. Where a molecule has no bound empty level, its LUMO is a state of its box. The dipole is the whole cell's, and is positive where its positive end is on top. Numbers differ from state to state. Positions are those of the reacting atom, its ligands and their bonded neighbours, or of the atoms around a vacancy, with the vacuum along +z.", "each": [{"state": "the starting surface", "formula": "Zr₃₃F₁₃₂", "other_starts_relaxed_by_dft_lie_higher_by_eV": [0.06], "bonded_neighbours_Å": {"Zr161": "F164 1.88, F146 2.00, F165 2.04, F162 2.07, F141 2.07, F163 2.08"}, "bonds_that_tie_it_to_the_surface_Å": {"Zr161": [2.0, 2.04, 2.07, 2.07, 2.08]}, "bader_charges_e": {"Zr161": 2.88}, "gap_eV": {"r²SCAN+rVV10": 5.35, "HSE06-D3(BJ)": 6.89}, "band_edges_from_the_vacuum_eV": {"r²SCAN+rVV10": {"highest_filled": -10.2, "lowest_empty": -4.84}, "HSE06-D3(BJ)": {"highest_filled": -11.37, "lowest_empty": -4.48}}, "dipole_e_Å": 0.36, "positions_Å": "F141 9.02 8.54 17.37; F146 10.94 7.50 18.76; Zr161 9.47 8.69 19.39; F162 7.69 9.72 19.18; F163 10.50 10.39 18.79; F164 9.75 8.88 21.24; F165 8.31 7.00 19.41"}, {"state": "the surface with 3 H on its Zr atom and 3 F fewer", "formula": "Zr₃₃H₃F₁₂₉", "other_starts_relaxed_by_dft_lie_higher_by_eV": [0.29, 0.34, 0.56, 0.63, 0.69, 0.73, 0.86], "bonded_neighbours_Å": {"Zr161": "F162 1.89, F149 2.10, F126 2.11, F146 2.14, H165 1.95, H163 1.95, H164 2.04"}, "bonds_that_tie_it_to_the_surface_Å": {"Zr161": [2.1, 2.11, 2.14]}, "ligands'_bonds_to_metal_atoms_Å": ["H: H163–Zr23 1.95, H163–Zr161 1.95", "H: H164–Zr23 1.99, H164–Zr161 2.04", "H: H165–Zr23 2.03, H165–Zr161 1.95"], "rise_from_its_starting_place_Å": -0.05, "bader_charges_e": {"Zr161": 2.57, "H163": -0.49, "H164": -0.55, "H165": -0.47, "sum over the ligands": -1.5}, "gap_eV": {"r²SCAN+rVV10": 3.65, "HSE06-D3(BJ)": 4.64}, "dipole_e_Å": 0.21}, {"state": "the surface with 4 H on its Zr atom and 4 F fewer", "formula": "Zr₃₃H₄F₁₂₈", "other_starts_relaxed_by_dft_lie_higher_by_eV": [0.63, 0.77, 0.89, 0.94, 0.94, 1.11, 1.19], "bonded_neighbours_Å": {"Zr159": "F160 1.89, F141 2.10, F124 2.12, H162 1.96, H165 1.96, H163 1.96, H164 2.04"}, "bonds_that_tie_it_to_the_surface_Å": {"Zr159": [2.1, 2.12]}, "ligands'_bonds_to_metal_atoms_Å": ["H: H162–Zr26 1.98, H162–Zr159 1.96", "H: H163–Zr23 1.95, H163–Zr159 1.96", "H: H164–Zr23 2.03, H164–Zr26 2.29, H164–Zr159 2.04", "H: H165–Zr23 2.05, H165–Zr159 1.96"], "rise_from_its_starting_place_Å": -0.07, "bader_charges_e": {"Zr159": 2.48, "H162": -0.5, "H163": -0.5, "H164": -0.55, "H165": -0.48, "sum over the ligands": -2.02}, "gap_eV": {"r²SCAN+rVV10": 3.62, "HSE06-D3(BJ)": 4.59}, "band_edges_from_the_vacuum_eV": {"r²SCAN+rVV10": {"highest_filled": -8.69, "lowest_empty": -5.07}, "HSE06-D3(BJ)": {"highest_filled": -9.31, "lowest_empty": -4.72}}, "dipole_e_Å": 0.18, "positions_Å": "Zr23 11.23 11.24 16.98; Zr26 12.41 7.19 17.02; F124 11.26 7.63 18.73; F141 14.08 10.35 19.08; Zr159 12.21 9.43 19.32; F160 11.86 9.35 21.18; H162 13.41 8.18 18.42; H163 11.93 11.30 18.80; H164 12.12 9.44 17.28; H165 10.54 10.00 18.46"}, {"state": "H₂", "formula": "H₂", "bonded_neighbours_Å": {"H1": "H2 0.74"}, "bader_charges_e": {"H1": 0.0, "H2": 0.0}}, {"state": "HF", "formula": "HF", "bonded_neighbours_Å": {"H1": "F2 0.92"}, "bader_charges_e": {"H1": 0.72, "F2": -0.72}}, {"state": "the surface without its Zr atom and 4 F", "formula": "Zr₃₂F₁₂₈", "other_starts_relaxed_by_dft_lie_higher_by_eV": [0.28], "bonded_neighbours_Å": {"F141": "Zr21 1.88", "F160": "Zr23 1.87", "Zr21": "F141 1.88, F142 1.91, F114 2.12, F111 2.14, F127 2.17, F110 2.21, F128 2.25", "Zr30": "F147 1.87, F128 2.02, F117 2.04, F134 2.04, F139 2.05, F109 2.12", "Zr26": "F148 1.87, F118 2.07, F122 2.08, F120 2.08, F125 2.10, F126 2.15, F121 2.20", "Zr22": "8 F at 2.07 to 2.14"}, "gap_eV": {"r²SCAN+rVV10": 5.56, "HSE06-D3(BJ)": 7.06}, "dipole_e_Å": 0.02, "positions_Å": "Zr21 5.99 9.62 17.95; Zr22 8.85 8.41 15.14; Zr26 12.36 7.21 17.04; Zr30 7.30 5.73 17.91; F141 6.92 10.15 19.50; F160 11.33 11.30 18.92"}, {"state": "ZrH₄", "formula": "ZrH₄", "bonded_neighbours_Å": {"Zr1": "H3 1.85, H5 1.85, H2 1.85, H4 1.85"}, "bader_charges_e": {"Zr1": 2.16, "H2": -0.54, "H3": -0.54, "H4": -0.54, "H5": -0.54}, "homo_lumo_gap_eV": {"r²SCAN+rVV10": 4.26, "HSE06-D3(BJ)": 5.3}, "positions_Å": "Zr1 8.04 8.03 7.96; H2 7.31 6.70 6.91; H3 9.29 7.28 9.10; H4 6.71 8.83 8.95; H5 8.86 9.29 6.89"}, {"state": "ZrF₄", "formula": "ZrF₄", "bonded_neighbours_Å": {"Zr1": "F5 1.90, F3 1.90, F2 1.90, F4 1.90"}, "bader_charges_e": {"Zr1": 2.75, "F5": -0.69}}, {"state": "SiH₄", "formula": "SiH₄", "bonded_neighbours_Å": {"Si1": "H2 1.48, H4 1.48, H3 1.48, H5 1.48"}, "bader_charges_e": {"Si1": 2.77, "H5": -0.69}}, {"state": "SiH₃F", "formula": "SiH₃F", "bonded_neighbours_Å": {"Si1": "H3 1.48, H2 1.48, H4 1.48, F5 1.60"}, "bader_charges_e": {"Si1": 2.96, "H4": -0.7, "F5": -0.87}}]}, "run_times": ["r²SCAN+rVV10 relaxation in our DFT code, with the learned potential PET-MAD choosing the steps, 22 runs (160 to 165 atoms): 61 to 396 s each on 16 vCPUs (AMD EPYC, AMD EPYC 9755, Intel Xeon, Intel Xeon Platinum 8488C).", "r²SCAN+rVV10 single point in our DFT code, with a search for lower electronic states, 22 runs (160 to 165 atoms): 141 to 375 s each on 16 vCPUs (AMD EPYC, AMD EPYC 9755, Intel Xeon, Intel Xeon 6975P-C).", "search for low forms with the learned potential PET-MAD and D3(BJ), 11 runs (160 to 165 atoms): 1,914 to 5,832 s each on 16 vCPUs (AMD EPYC, Intel Xeon).", "search for low forms with the learned potential PET-MAD and D3(BJ) (165 atoms): 3,458 s on 32 vCPUs (AMD EPYC).", "rev-vdW-DF2 single point in our DFT code, with a search for lower electronic states, 5 runs (160 to 165 atoms): 70 to 204 s each on 16 vCPUs (AMD EPYC, AMD EPYC 9755).", "RPBE single point in our DFT code, with a search for lower electronic states, 5 runs (160 to 165 atoms): 77 to 146 s each on 16 vCPUs (AMD EPYC, AMD EPYC 9755).", "HSE06-D3(BJ) single point in our DFT code, with a search for lower electronic states, 3 runs (165 atoms): 23 to 28 s each on one H100.", "ωB97M-V single point in our DFT code, with a search for lower electronic states, 3 runs (165 atoms): 70 to 79 s each on one H100.", "search for a molecule's low forms with the learned potential OrbMol-v2, 6 runs (2 to 5 atoms): 13 to 16 s each on 8 vCPUs (AMD EPYC, Intel Xeon).", "r²SCAN+rVV10 relaxation of a molecule in our DFT code, with the learned potential OrbMol-v2 choosing the steps, 6 runs (2 to 5 atoms): 10 to 42 s each on 16 vCPUs (AMD EPYC, Intel Xeon).", "r²SCAN+rVV10 single point of a molecule in our DFT code, with a search for lower electronic states, 6 runs (2 to 5 atoms): 32 to 100 s each on 8 vCPUs (AMD EPYC, AMD EPYC 9755).", "rev-vdW-DF2 single point of a molecule in our DFT code, with a search for lower electronic states, 6 runs (2 to 5 atoms): 16 to 53 s each on 8 vCPUs (AMD EPYC, Intel Xeon).", "RPBE single point of a molecule in our DFT code, with a search for lower electronic states, 6 runs (2 to 5 atoms): 8 to 28 s each on 8 vCPUs (AMD EPYC, Intel Xeon).", "HSE06-D3(BJ) single point of a molecule in our DFT code, with a search for lower electronic states, 5 runs (2 to 5 atoms): 19 to 60 s each on 8 vCPUs (AMD EPYC, Intel Xeon).", "ωB97M-V single point of a molecule in our DFT code, with a search for lower electronic states, 5 runs (2 to 5 atoms): 66 to 215 s each on 8 vCPUs (AMD EPYC, AMD EPYC 9755).", "HSE06-D3(BJ) single point in our DFT code, with a search for lower electronic states, 2 runs (160 atoms): 21 to 22 s each on one H200.", "ωB97M-V single point in our DFT code, with a search for lower electronic states, 2 runs (160 atoms): 59 to 61 s each on one H200.", "HSE06-D3(BJ) single point of a molecule in our DFT code, with a search for lower electronic states (5 atoms): 12 s on one H200.", "ωB97M-V single point of a molecule in our DFT code, with a search for lower electronic states (5 atoms): 14 s on one H200.", "r²SCAN+rVV10 single point of the bulk crystal in our DFT code, with a search for lower electronic states (30 atoms): 18 s on 16 vCPUs (AMD EPYC).", "rev-vdW-DF2 single point of the bulk crystal in our DFT code, with a search for lower electronic states (30 atoms): 11 s on 16 vCPUs (AMD EPYC).", "RPBE single point of the bulk crystal in our DFT code, with a search for lower electronic states (30 atoms): 10 s on 16 vCPUs (AMD EPYC).", "HSE06-D3(BJ) single point of the bulk crystal in our DFT code, with a search for lower electronic states (30 atoms): 23 s on one H200.", "ωB97M-V single point of the bulk crystal in our DFT code, with a search for lower electronic states (30 atoms): 36 s on one H200."]}